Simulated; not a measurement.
{"formula": "TlUSeS2", "space_group": "Pmmn", "property": "orbital make-up of the electronic states", "method": {"name": "r²SCAN+rVV10, with Löwdin's projections of the states", "program": "our DFT code", "known_error": "In our tests on 61 crystals, our DFT code and VASP agreed within 0.05 eV on a centre and 1 point on a share nine times in ten, but another choice of orbitals often changes a share by 10 to 60% of itself, and typically moves a centre by 0.1 eV, or by 0.3 for an early metal's d and 0.7 for a metal's p."}, "notes": ["Our DFT code projects the states on free atoms' orbitals, made orthogonal by Löwdin's method, and our own script averages over energy, so counts and shares are approximate.", "A shell's centre is the mean energy of the middle 80% of its filled states, over all its element's atoms, and its marks are the means around their 10% and 90% points. Its count includes its share of the bonds, so a formally empty shell has one too.", "Energies are from the valence-band top, and states are counted down to −12 eV, or −17 for Tl 6s, Tl 6p, U 6d, Se 4p and S 3p. A shell may have gaps between its marks, so its centre is a mean and needn't be a level. Weight in a distant band can pull a mark far out, and the centre too.", "In reality the 5f states of U are much changed by spin–orbit coupling and by correlation, which are left out, so their figures are only a rough guide.", "The shares of the highest filled and the lowest empty state are means over any states that are degenerate with them. Those within 0.3 eV can differ, since a flatter band nearby can outweigh that state.", "The rest of the states lies in shells that aren't named, such as most elements' outer s, or in no orbital, as between the atoms. Most metals' empty p shells aren't projected on, so their neighbours' counts and shares take in part of that weight.", "The d shell of U is wide enough to take in part of the neighbours' states, so its weight in the filled states can be too high.", "These states are calculated without spin–orbit coupling, which would split Se 4p and Tl 6p, and could mix or swap the make-up of the band edges.", "The remaining notes are on the crystal's structure and ground state.", "A partly filled 5f shell has several states in r²SCAN, and a calculation can end in one that is up to 0.1 eV per atom above the lowest, with another gap and another ranking of the magnetic orders.", "The ground state's moments on uranium are the spins alone, without the orbital moments that spin–orbit coupling brings. The real moments on uranium, and their order, may be quite different, or they may vanish.", "r²SCAN puts the filled 5f levels of uranium too high and the empty ones too low, so the real gap may be much wider than r²SCAN's.", "With spin–orbit coupling a gap in r²SCAN+rVV10 is usually too narrow, so it needn't be nearer the real one than the gap without.", "r²SCAN+rVV10 can choose the wrong magnetic order, or give one to a crystal that really has none."], "caution": "The crystal's structure or ground state is in some doubt; see the notes after the results.", "structure": {"origin_choice": 2, "cell": {"a": 4.192, "b": 6.592, "c": 9.479}, "sites": [["Tl", "2a", 0.25, 0.25, 0.1202], ["U", "2b", 0.25, 0.75, 0.395], ["Se", "2b", 0.25, 0.75, 0.1139], ["S", "4e", 0.25, 0.5027, 0.6338]], "relaxed_in": "r²SCAN+rVV10", "starting_structure": "a calculated one from the Alexandria database"}, "values": {"filled_shells": {"Tl 6s": {"electrons_per_atom": 1.9, "centre_eV": -4.09, "lower_mark_eV": -5.5, "upper_mark_eV": -0.4}, "Tl 6p": {"electrons_per_atom": 1.0, "centre_eV": null, "lower_mark_eV": null, "upper_mark_eV": -0.7}, "U 6d": {"electrons_per_atom": 2.6, "centre_eV": null, "lower_mark_eV": null, "upper_mark_eV": -1.5}, "U 5f": {"electrons_per_atom": 2.8, "centre_eV": -1.21, "lower_mark_eV": -2.9, "upper_mark_eV": -0.3}, "Se 4p": {"electrons_per_atom": 4.3, "centre_eV": -1.57, "lower_mark_eV": -4.3, "upper_mark_eV": -0.4}, "S 3p": {"electrons_per_atom": 4.3, "centre_eV": -2.87, "lower_mark_eV": -4.4, "upper_mark_eV": -1.2}}, "shares_within_0.3_eV_of_the_valence_band_top_percent": {"U 5f": 34, "Se 4p": 33, "Tl 6s": 14, "S 3p": 10, "Tl 6p": 3, "U 6d": 3, "the rest": 2}, "shares_within_0.3_eV_of_the_conduction_band_bottom_percent": {"U 5f": 77, "Se 4p": 8, "S 3p": 5, "Tl 6p": 3, "U 6d": 3, "Tl 6s": 2, "the rest": 2}, "shares_of_the_highest_filled_state_percent": {"Se 4p": 40, "U 5f": 30, "Tl 6s": 19, "S 3p": 7, "Tl 6p": 2, "U 6d": 1, "the rest": 2}, "shares_of_the_lowest_empty_state_percent": {"U 5f": 78, "Se 4p": 8, "Tl 6p": 6, "S 3p": 3, "Tl 6s": 2, "U 6d": 1, "the rest": 2}, "other_spins_edge_below_the_valence_band_top_eV": 0.01, "other_spins_edge_above_the_conduction_band_bottom_eV": 0.87, "top_and_bottom_have_opposite_spins": false}, "ground_state": {"method": "r²SCAN+rVV10", "program": "our DFT code", "energy_above_hull_meV_per_atom": 54, "magnetic_order": "ferromagnetic", "kind_of_order_is_decided_in_this_method": false}, "notes_on_the_results": {"notes": ["Part of Tl 6p lies far down, among the s bands, which pull its lower mark down to −12.1 eV, and can pull its centre too, which comes out at −3.85 eV, so neither is given as a value.", "Part of U 6d lies far down, among the s bands, which pull its lower mark down to −12.5 eV, and can pull its centre too, which comes out at −4.91 eV, so neither is given as a value.", "The remaining notes are on the crystal's structure and ground state.", "The crystal's relaxation moved far from the starting structure.", "The crystal's relaxation began in space group P2_1/m with 10 atoms in the primitive cell, and ended within 0.03 Å of the higher symmetry of space group Pmmn.", "The crystal's strongest bonds, judged by their lengths, formed layers before its relaxation, and now form a three-dimensional network.", "The magnetic order is undecided, since the lowest states are too close to rank with confidence."]}, "run_times": {"this_property": ["Our DFT code, r²SCAN+rVV10 single point with density of states (10 atoms, 105 k-points, 702-point k-mesh for the density of states, spin-polarised): 99 s on 16 vCPUs (Intel Xeon)."]}}